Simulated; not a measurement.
{"formula": "BP", "space_group": "F-43m", "property": "the gap and the moments in HISS, a hybrid with two range separations", "method": {"name": "a middle-range hybrid, starting from the crystal as relaxed in r²SCAN", "program": "dft", "run_in": "HISS", "in_general": "HISS has exact exchange only at middle range (Lucero et al., 2012). Spin–orbit coupling and zero-point motion are left out. Allowing for those, in our tests it usually beat HSE06 in main-group semiconductors above 1.5 eV (tetrahedral ones mostly within 0.3), copper and silver halides, and wide-gap ionic crystals, though there it stays too narrow. Narrower gaps were too wide, and transition-metal oxides' by up to 3 eV. The DFT code gives the levels and the moments, and our own scripts find the band edges among them.", "caveats": ["The authors of HISS fitted its three parameters partly to the band gaps of a small set of solids, and this crystal may have been among them."]}, "notes": ["The DFT code calculated the crystal as relaxed in r²SCAN, with no atom moved, in HISS, which has exact exchange only at middle range, on PBE: at most 36%, where two electrons are 0.8 Å apart, and none where they meet or are far apart."], "values": {"band_gap_by_HISS_in_eV": 2.35, "excess_of_the_least_direct_gap_over_the_band_gap_by_HISS_in_eV": 2.49}, "structure": {"cell": {"a": 4.537}, "sites": [["B", "4a", 0, 0, 0], ["P", "4c", 0.25, 0.25, 0.25]], "relaxed_in": "r²SCAN", "starting_structure": "a measured one from the Crystallography Open Database"}, "notes_on_the_results": {"notes": ["Band gap (HISS): 2.35 eV, indirect, from Γ to a point near k = (0.83, 0, 0). The least direct gap is 4.84 eV, at Γ. r²SCAN's own gap is 1.41 eV, and its least direct gap is 3.60 eV. Here k is in the reciprocal axes of the conventional cell."]}, "run_times": {"this_calculation": ["HISS single point with band energies (2 atoms, 9×9×9 k-mesh, bands at 3 k-points): 10 s on 16 vCPUs (AMD EPYC)."]}}